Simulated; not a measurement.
{"formula": "KPdPu2Se4", "space_group": "Cmcm", "property": "plasma frequency and Fermi velocity", "method": {"name": "r²SCAN+rVV10", "program": "The DFT code and BoltzTraP2 26.3.1", "known_error": "In our tests on 28 metals, its plasma frequencies missed the measured ones by 13% in the median and were mostly too high, most of all in the magnets Fe and FeSn, at 1.7 and 2.6 times the measured."}, "notes": ["BoltzTraP2 interpolated the bands from 648 irreducible k-points. The sums over the Fermi surface are at 300 K, without spin–orbit coupling. The plasma frequency is Drude's, unscreened. All electrons are taken to have one mean free path λ, which isn't calculated. Correlations that make electrons heavier are left out.", "In reality an actinide's 5f bands are much changed by spin–orbit coupling and by correlation, which are left out, so these figures are only a rough guide wherever those bands reach the Fermi level.", "These are the figures of the magnetic order that is given, and can change much with that order.", "The remaining notes are on the crystal's structure and ground state.", "A partly filled 5f shell has several states in r²SCAN, and a calculation can end in one that is up to 0.1 eV per atom above the lowest, with another gap and another ranking of the magnetic orders. In our tests, r²SCAN's volumes for metals with moments on plutonium ran from 6% too small to 10% too large.", "The ground state's moments on plutonium are the spins alone, without the orbital moments that spin–orbit coupling brings. The real moments on plutonium, and their order, may be quite different, and in many such metals they vanish.", "DFT can miss strong correlation in the 5f bands of plutonium, so the real states at the Fermi level may be quite different.", "r²SCAN+rVV10 can give a metal moments that are too large, or that the real one lacks, and can choose the wrong order."], "caution": "The crystal's structure or ground state is in some doubt; see the notes after the results.", "values": {"plasma_frequency_eV": 1.34, "rms_fermi_velocity_1e5_m_per_s": 1.93, "resistivity_times_mean_free_path_1e-16_ohm_m2": 61.2, "lowest_plasma_frequency_eV": 0.37, "highest_plasma_frequency_eV": 2.17, "resistivity_times_mean_free_path_along_best_axis_1e-16_ohm_m2": 23.9, "resistivity_times_mean_free_path_along_worst_axis_1e-16_ohm_m2": 615, "spin_polarisation_of_current_percent": 17}, "structure": {"cell": {"a": 4.11, "b": 14.315, "c": 14.346}, "sites": [["K", "4c", 0, 0.1168, 0.25], ["Pd", "4c", 0, 0.8453, 0.25], ["Pu", "8f", 0, 0.3669, 0.066], ["Se", "4a", 0, 0, 0], ["Se", "4c", 0, 0.4447, 0.25], ["Se", "8f", 0, 0.2676, 0.6098]], "relaxed_in": "r²SCAN+rVV10", "starting_structure": "a calculated one from the Alexandria database"}, "ground_state": {"method": "r²SCAN+rVV10", "program": "dft", "energy_above_hull_meV_per_atom": 39, "magnetic_order": "ferromagnetic", "kind_of_order_is_decided_in_this_method": false}, "notes_on_the_results": {"notes": ["The plasma frequency is 2.17 eV along a, 0.72 along c and 0.37 along b, with a root mean square of 1.34.", "The resistivity times λ is 23.9 × 10⁻¹⁶ Ω m² along a, 179 along c and 615 along b, with a harmonic mean of 61.2.", "The mean plasma frequency is 1.02 eV for the majority spin and 0.86 eV for the minority spin, which add in squares. In these sums the two spins have 0.39 and 0.09 states per eV and atom, with root-mean-square velocities of 1.64 and 2.87 × 10⁵ m/s. With one relaxation time, the current's spin polarisation is 17%, in favour of the majority spin.", "The remaining notes are on the crystal's structure and ground state.", "The magnetic order is undecided, since the lowest states are too close to rank with confidence.", "Spin–orbit coupling takes the ground state's density of states at the Fermi level from 0.52 to 0.89 per eV per atom. So large a change may come from a sharp peak, and is then unreliable."]}, "run_times": {"this_property": ["r²SCAN+rVV10 single point with band energies, 8 runs (16 atoms, 240 k-points, spin-polarised): from 4.8 min (bands at 324 k-points) to 12 min (bands at 320 k-points) on 32 vCPUs, summing to 76 min.", "BoltzTraP2, band interpolation and Boltzmann transport, 4 runs (16 atoms): from 3 s (18 bands, 50 irreducible k-points) to 7 s (18 bands, 648 irreducible k-points) on 4 vCPUs (AMD EPYC), summing to 17 s.", "Together these used 41 vCPU-hours."]}}